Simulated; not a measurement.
{"formula": "RbCd3V3O11", "space_group": "P2_1/c", "property": "relaxed structure and formation energy", "method": {"name": "r²SCAN", "program": "dft", "known_error": "On oxides and halides in our tests, it missed measured formation enthalpies by 0.07 eV per atom and volumes by 1% on average. Its competing phases and elements may have used any of our builds. Put on one zero, their energies agreed within 0.13 meV per atom in nine of ten, but about one magnetic run in fifty ended in another state."}, "notes": ["A learned potential took the relaxation's first steps, and DFT finished it. No distortion of lower symmetry was looked for, except any that an order of spins or orbitals brings, so the crystal may be unstable against one.", "The hull is built from a list of measured and predicted phases of these elements, in the same method. Most of those were relaxed by a learned potential and then loosely by DFT, which in a few left the potential's cell as it was.", "In our tests the cohesive energies of 22 transition metals missed by 0.4 eV per atom on average, and a compound carries its elements' errors in proportion.", "A label such as Cd1 counts that element's sites, in the structure's order.", "The formation energy is relative to bcc Rb, hcp Cd, bcc V and O₂ molecules.", "Our list of phases has no other structure of this formula, so none was compared.", "In a chromate or an alkali metal's vanadate, the gap in r²SCAN can be too wide, as four were by 15 to 23% in our tests."], "structure": {"cell": {"a": 8.4, "b": 9.781, "c": 12.613, "beta": 98.45}, "sites": [["Rb", "4e", 0.1107, 0.2479, 0.0105], ["Cd", "4e", 0.081, 0.6246, 0.7616], ["Cd", "4e", 0.4346, 0.6036, 0.6534], ["Cd", "4e", 0.453, 0.6458, 0.9321], ["V", "4e", 0.2214, 0.5669, 0.3951], ["V", "4e", 0.2339, 0.5688, 0.1484], ["V", "4e", 0.3201, 0.175, 0.2853], ["O", "4e", 0.0365, 0.5019, 0.3774], ["O", "4e", 0.0514, 0.5002, 0.1266], ["O", "4e", 0.1304, 0.2301, 0.2657], ["O", "4e", 0.2153, 0.7425, 0.3977], ["O", "4e", 0.2186, 0.7424, 0.1483], ["O", "4e", 0.322, 0.5074, 0.7847], ["O", "4e", 0.3218, 0.5157, 0.2828], ["O", "4e", 0.3241, 0.5028, 0.5073], ["O", "4e", 0.3439, 0.5102, 0.0547], ["O", "4e", 0.4146, 0.2326, 0.4087], ["O", "4e", 0.4215, 0.2394, 0.1894]], "relaxed_in": "r²SCAN", "before_relaxation": {"source": "a measured one from the Crystallography Open Database", "space_group": "P2_1/c", "cell": {"a": 8.397, "b": 9.775, "c": 12.616, "beta": 98.5}, "sites": [["Rb", "4e", 0.1105, 0.2488, 0.0104], ["Cd", "4e", 0.083, 0.625, 0.762], ["Cd", "4e", 0.4365, 0.6011, 0.6538], ["Cd", "4e", 0.4521, 0.6462, 0.9323], ["V", "4e", 0.221, 0.5663, 0.3953], ["V", "4e", 0.2341, 0.5688, 0.1479], ["V", "4e", 0.3198, 0.1745, 0.2854], ["O", "4e", 0.0357, 0.502, 0.3772], ["O", "4e", 0.0505, 0.5014, 0.1271], ["O", "4e", 0.1295, 0.23, 0.2664], ["O", "4e", 0.2139, 0.7419, 0.3994], ["O", "4e", 0.2189, 0.7433, 0.1477], ["O", "4e", 0.3219, 0.5096, 0.7848], ["O", "4e", 0.3225, 0.5144, 0.2835], ["O", "4e", 0.3249, 0.5022, 0.5074], ["O", "4e", 0.3439, 0.5081, 0.0544], ["O", "4e", 0.4143, 0.2339, 0.4076], ["O", "4e", 0.4195, 0.2373, 0.1875]]}}, "values": {"formation_energy_eV_per_atom": -2.191, "energy_above_hull_meV_per_atom": 0, "cohesive_energy_eV_per_atom": 4.93, "band_gap_eV": 3.4, "gap_is_direct": false, "least_direct_gap_eV": 3.41, "density_g_per_cm3": 4.87, "volume_Å3_per_atom": 14.24, "magnetic_order": "none", "dimensions_of_bonding": 3, "is_polar": false, "nearest_neighbours_Å": {"V–O": 1.66, "Cd–O": 2.17, "Rb–O": 2.95}, "neighbours": {"Rb": "12 O at 2.95 to 3.23 Å [RbO₁₂ anticuboctahedron]", "Cd1 and Cd3": "6 O at 2.25 to 2.43 Å [CdO₆ octahedron, angles 80 to 107°]", "Cd2": "6 O at 2.17 to 2.65 Å [CdO₆ octahedron, uneven bonds, angles 68 to 108°]", "V1, V2 and V3": "4 O at 1.66 to 1.82 Å [VO₄ tetrahedron, angles 106 to 113°]", "O1, O2 and O3": "1 V at 1.66 to 1.67 Å, 1 Cd at 2.25 to 2.28 Å (V–O–Cd 127 to 160°) and 2 Rb at 2.95 to 3.20 Å", "O4, O5, O9 and O10": "1 V at 1.70 to 1.73 Å, 2 Cd at 2.25 to 2.36 Å and 1 Rb at 3.03 to 3.23 Å", "O6": "1 V at 1.78 Å and 3 Cd (1 at 2.23, 1 at 2.31 and 1 at 2.43 Å)", "O7": "2 V at 1.82 Å (118° apart) and 1 Cd at 2.39 Å", "O8": "1 V at 1.67 Å, 1 Cd at 2.17 Å (V–O–Cd 131°) and 1 Rb at 3.04 Å", "O11": "1 V at 1.70 Å, 2 Cd at 2.28 and 2.65 Å and 1 Rb at 3.19 Å"}, "shortest_distances_of_other_pairs_Å": {"Cd–V": 3.01, "V–V": 3.13, "Cd–Cd": 3.36, "Rb–V": 3.59, "Rb–Cd": 3.71}, "lowest_mixture_of_other_formulas": [{"formula": "RbCd4V3O12", "space_group": "Cc", "share_of_atoms": 0.556, "formation_energy_eV_per_atom": -2.102, "structure_is_from": "the Materials Project"}, {"formula": "Cd2V2O7", "space_group": "C2/m", "share_of_atoms": 0.306, "formation_energy_eV_per_atom": -2.172, "structure_is_from": "the Materials Project"}, {"formula": "RbVO3", "space_group": "Pbcm", "share_of_atoms": 0.139, "formation_energy_eV_per_atom": -2.543, "structure_is_from": "the Materials Project"}], "energy_above_that_mixture_meV_per_atom": -6}, "measured": ["Measured at an unlisted temperature: a = 8.397 Å, b = 9.775 Å, c = 12.616 Å and β = 98.50° (Mertens and Müller-Buschbaum, Zeitschrift für anorganische und allgemeine Chemie, 1997; COD 2002815). The relaxed volume is 0.1% larger. In the measured cell, the relaxed fractional coordinates put every atom within 0.04 Å of its measured place.", "Measured: volume 14.22 Å³/atom (diffraction)."], "notes_on_the_results": {"notes": ["Through its 6 O, Cd1 shares edges with 2 Cd, and corners with 6 V. Through its 6 O, Cd2 shares edges with 2 Cd and 1 V, and corners with 1 Cd (Cd–O–Cd 110°) and 5 V. Through its 6 O, Cd3 shares edges with 3 Cd, and corners with 1 Cd (Cd–O–Cd 110°) and 6 V. Through its 4 O, V1 shares corners with 5 Cd and 1 V (V–O–V 118°). Through its 4 O, V2 shares corners with 6 Cd and 1 V (V–O–V 118°). Through its 4 O, V3 shares an edge with 1 Cd, and corners with 6 Cd. That count leaves out Rb.", "The relaxed crystal is itself among the listed phases, one from the Materials Project, and the Materials Project or the COD lists a sample in its space group.", "No moments survive from a start with parallel spins.", "The band gap is indirect, from Γ to the zone-boundary point k = (0, 0, 0.5). At their nearest, the two edges' k-points lie 0.25 Å⁻¹ apart. The least direct gap lies at Γ. Here k is in the reciprocal axes of the conventional cell."]}, "run_times": {"relaxation_and_ground_state": ["The learned potential PET-OMat, first guess at the structure, which DFT may not use (72 atoms): 18 s on 4 vCPUs (Intel Xeon).", "r²SCAN single point, 2 runs (72 atoms): 31 s (12 k-points, spin-polarised) and 39 s (40 k-points) on 16 vCPUs (Intel Xeon).", "r²SCAN relaxation (72 atoms, 12 k-points, 7 steps): 47 s on 16 vCPUs (Intel Xeon).", "r²SCAN single point with band energies, 2 runs (72 atoms, 12 k-points): 68 s (bands at 27 k-points) and 87 s (bands at 49 k-points) on 16 vCPUs (Intel Xeon).", "Together these used 74 vCPU-minutes."]}}